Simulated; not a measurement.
{"formula": "CaAg3Al", "space_group": "P6_3/mmc", "property": "orbital make-up of the electronic states", "method": {"name": "r²SCAN, with Löwdin's projections of the states", "program": "our DFT code", "known_error": "In our tests on 61 crystals, our DFT code and VASP agreed within 0.05 eV on a centre and 1 point on a share nine times in ten, but another choice of orbitals often changes a share by 10 to 60% of itself, and typically moves a centre by 0.1 eV, or by 0.3 for an early metal's d and 0.7 for a metal's p."}, "notes": ["Our DFT code projects the states on free atoms' orbitals, made orthogonal by Löwdin's method, and our own script averages over energy, so counts and shares are approximate.", "A shell's centre is the mean energy of the middle 80% of its filled states, over all its element's atoms, and its marks are the means around their 10% and 90% points. Its count includes its share of the bonds, so a formally empty shell has one too.", "Energies are from the Fermi level, and states are counted down to −12 eV, or −17 for Al 3p. A shell may have gaps between its marks, so its centre is a mean and needn't be a level. Weight in a distant band can pull a mark far out, and the centre too.", "Densities of states are of both spins, and are converged to about 5%, except beside narrow peaks and in dips. Those at the Fermi level are averaged over about 0.1 eV, so beside a steep edge they take in its tail.", "The empty d shell of Ca is projected on for the shares, and not for the counts.", "The d shell of Ca is wide enough to take in part of the neighbours' states, so its weight at the Fermi level can be too high."], "caution": "Some of these results are doubtful; see the notes after them.", "structure": {"cell": {"a": 6.62, "c": 5.524}, "sites": [["Ca", "2c", "1/3", "2/3", 0.25], ["Ag", "6h", 0.8062, 0.6124, 0.25], ["Al", "2a", 0, 0, 0]], "relaxed_in": "r²SCAN", "starting_structure": "a calculated one from the Alexandria database"}, "values": {"filled_shells": {"Ag 4d": {"electrons_per_atom": 9.8, "centre_eV": -5.25, "lower_mark_eV": -6.1, "upper_mark_eV": -4.4}, "Al 3p": {"electrons_per_atom": 2.8, "centre_eV": -3.15, "lower_mark_eV": -6.7, "upper_mark_eV": -0.5}}, "states_at_the_fermi_level_per_eV_per_atom": 0.41, "mean_states_per_eV_per_atom_in_ranges_from_the_fermi_level": {"−1.5 to 0 eV": 0.32, "−0.3 to 0 eV": 0.33, "0 to 0.3 eV": 0.35, "0 to 1.5 eV": 0.37}, "shares_at_the_fermi_level_percent": {"Al 3p": 30, "Ca 3d": 22, "Ag 4d": 7, "the rest": 40}, "states_at_the_fermi_level_per_eV_per_atom_of_its_element": {"Ca 3d": 0.45, "Ag 4d": 0.051, "Al 3p": 0.61}}, "ground_state": {"method": "r²SCAN", "program": "our DFT code", "energy_above_hull_meV_per_atom": 91, "magnetic_order": "none"}, "notes_on_the_results": {"notes": ["Within 1.5 eV of the Fermi level the density of states, per eV and atom and averaged over about 0.1 eV, is highest (0.48) at +0.70 eV. Within 1.5 eV of the Fermi level it is lowest (0.21) at −0.45 eV.", "The rest of the states lies in shells that aren't named, such as most elements' outer s, or in no orbital, as between the atoms. At the Fermi level it is so large that the named shells are a poor description. Most metals' empty p shells aren't projected on, so their neighbours' counts and shares take in part of that weight."]}, "run_times": {"this_property": ["Our DFT code, r²SCAN single point with density of states, 2 runs (10 atoms, 252 k-points, 12×12×12 k-mesh for the density of states): 11 to 17 s each on 16 vCPUs.", "Of these, the runs added for the analysis of the shells (methods run: r²SCAN) used 2.9 vCPU-minutes.", "Of these, the runs added for the analysis of the Fermi level (methods run: r²SCAN) used 4.5 vCPU-minutes.", "A calculation may also rest on runs that weren't added for it."]}}